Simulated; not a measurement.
{"formula": "AgCuHgI4", "space_group": "P222", "property": "refractive index and optical absorption", "method": {"name": "r²SCAN+rVV10 by independent particles, moved to HSE06's gap, without excitons, local fields, phonons or spin–orbit coupling", "program": "dft", "known_error": "In our tests on 54 crystals with direct gaps over 1.2 eV, it missed the refractive index measured below the gap by 3% on average, while Abbe numbers were about a quarter too high, and absorption near the edge was often only half the measured."}, "notes": ["The onsets share the error of HSE06's gap. In our tests on 80 compounds of Cu or Ag, HSE06 missed the measured gap by 0.35 eV on average, and was usually too narrow.", "The remaining notes are on the crystal's structure and ground state.", "r²SCAN binds monovalent Cu in halides too weakly against divalent Cu and the metal, by 0.3 to 0.5 eV for each Cu atom in our tests against measurement. So it makes the real CuCl, CuBr and CuI unstable, and halides with less Cu too stable.", "r²SCAN+rVV10 puts Cu's and Ag's filled d levels too high, so such a compound's gap is typically 1 to 2 eV too narrow, and can close.", "With spin–orbit coupling a gap in r²SCAN+rVV10 is usually too narrow, so it needn't be nearer the real one than the gap without."], "caution": "Some of these results are doubtful; see the notes after them.", "structure": {"cell": {"a": 6.19, "b": 6.3, "c": 6.208}, "sites": [["Ag", "1a", 0, 0, 0], ["Cu", "1e", 0.5, 0.5, 0], ["Hg", "1g", 0, 0.5, 0.5], ["I", "4u", 0.283, 0.2467, 0.2503]], "relaxed_in": "r²SCAN+rVV10", "starting_structure": "a calculated one from the Open Quantum Materials Database"}, "values": {"refractive_index_at_long_wavelengths": 2.35, "electronic_permittivity": 5.52, "refractive_index_at_589_nm": 2.6, "refractive_index_at_589_nm_by_polarisation": {"along a": 2.68, "along b": 2.48, "along c": 2.63}, "birefringence_at_long_wavelengths": 0.093, "birefringence_at_589_nm": 0.199, "abbe_number": null, "onset_of_direct_absorption_at_1_per_μm_eV": 1.71, "onset_above_band_gap_eV": 0.02, "onset_of_direct_absorption_at_10_per_μm_eV": 2.56, "direct_absorption_at_589_nm_per_μm": 4.9, "efficiency_of_an_ideal_solar_cell_0.5_μm_thick_by_direct_absorption_percent": 28.0}, "ground_state": {"method": "r²SCAN+rVV10", "program": "dft", "energy_above_hull_meV_per_atom": 11, "magnetic_order": "none"}, "notes_on_the_results": {"notes": ["Every transition is moved up by 0.78 eV, which makes the least direct gap 1.68 eV, as in HSE06. That is also its band gap.", "The transition across r²SCAN+rVV10's least direct gap, at Γ, is allowed: its Kane energy 2|p|²/m is 2.17 eV, as a mean over polarisations (2.3 along a, 2.1 along b and 2.2 along c). That is summed over the 3 transitions within about 0.03 eV of the lowest.", "The polarisations' onsets lie close together: their spread, from where one reaches 1 per μm to where all do, is 0.02 eV.", "Up to 9 eV, the mean ε₂, smoothed by 0.1 eV, has peaks of 3.2 at 2.8 eV, 4.3 at 4.9 eV and 8.2 at 7.6 eV.", "Light of 589 nm lies above the direct gap, so the index there is the real part of a complex one, which we haven't tested and which can change fast with the wavelength. The mean index rises by 0.0753 from 656 to 486 nm, for an Abbe number of 21.3, which doesn't count, since the crystal absorbs at or near those wavelengths.", "Sunlight (AM1.5G) offers 23.0 mA/cm² above the band gap of 1.68 eV, of which a film 500 nm thick on a mirror, with no reflection at its front, absorbs 22.0. With only the radiative loss of a perfect absorber with that gap, a film's efficiency would be 28.0%.", "Spin–orbit coupling, which is left out, narrows the least direct gap by 0.24 eV, and may move the onsets by as much. The absorption at 589 nm could then be much stronger."]}, "run_times": {"this_property": ["HSE06 single point with band energies (7 atoms, 54 k-points, bands at 6 k-points): 23 s on 16 vCPUs (Intel Xeon).", "r²SCAN+rVV10 single point with independent-particle optics (7 atoms, 128 k-points, 105 bands, k·p interpolation between the k-points): 1.7 min on 4 vCPUs (Intel Xeon).", "r²SCAN+rVV10 single point with independent-particle optics (7 atoms, 128 k-points, 1 k-point for the optics, 13 empty bands): 69 s on 4 vCPUs (Intel Xeon).", "Together these used 18 vCPU-minutes."]}}